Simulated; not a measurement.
{"formula": "C6H2ClN3O6", "space_group": "P2_1/c", "property": "relaxed structure and formation energy", "method": {"name": "r²SCAN+rVV10", "program": "dft", "known_error": "On molecular and organic crystals with hydrogen in our tests, none with a Hubbard U, it put 14 formation energies 0.1 eV per atom below their measured enthalpies, and made volumes 5% too small, on average. Its competing phases and elements may have used any of our builds. Put on one zero, their energies agreed within 0.13 meV per atom in nine of ten, but about one magnetic run in fifty ended in another state."}, "notes": ["DFT took every step of the relaxation. No distortion of lower symmetry was looked for, except any that an order of spins or orbitals brings, so the crystal may be unstable against one.", "The hull is built from a list of measured and predicted phases of these elements, in the same method. Most of those were relaxed by a learned potential and then loosely by DFT, which in a few left the potential's cell as it was.", "The cohesive energy is relative to free atoms, and not to free molecules.", "An organic compound can lie far above the hull and still keep, since its bonds change only over high barriers.", "The groups are judged by their atoms' distances, and leave out bonds to metals.", "A label such as C1 counts that element's sites, in the structure's order.", "The formation energy is relative to graphite, H₂ molecules, O₂ molecules, N₂ molecules and Cl₂ molecules.", "Our list of phases has no other structure of this formula, so none was compared.", "In a crystal of molecules, the gap in r²SCAN+rVV10 was typically 35 to 45% narrower than by G₀W₀ in our tests."], "caution": "Some of these results are doubtful; see the notes after them.", "values": {"formation_energy_eV_per_atom": -0.088, "energy_above_hull_meV_per_atom": 740, "cohesive_energy_eV_per_atom": 4.74, "band_gap_eV": 2.98, "gap_is_direct": false, "least_direct_gap_eV": 2.99, "density_g_per_cm3": 1.94, "volume_Å3_per_atom": 11.77, "magnetic_order": "none", "covalent_groups_of_non_metals_per_formula_unit": {"C6H2ClN3O6": 1}, "dimensions_of_bonding": 0, "is_polar": false, "nearest_neighbours_Å": {"C–H": 1.08, "O–N": 1.22, "C–C": 1.37, "C–Cl": 1.7}, "neighbours": {"C1 and C5": "1 H at 1.08 Å and 2 C at 1.37 to 1.38 Å (C–C–C 117 to 118°)", "C2, C3 and C6": "2 C at 1.37 to 1.40 Å and 1 N at 1.46 to 1.47 Å", "C4": "2 C at 1.39 and 1.40 Å (117° apart) and 1 Cl at 1.70 Å", "H1 and H2": "1 C at 1.08 Å", "O1, O2, O3, O4, O5 and O6": "1 N at 1.22 to 1.23 Å", "N1, N2 and N3": "2 O at 1.22 to 1.23 Å (125 to 126° apart) and 1 C at 1.46 to 1.47 Å", "Cl": "1 C at 1.70 Å"}, "lowest_mixture_of_other_formulas": [{"formula": "CO2", "space_group": "Pa-3", "share_of_atoms": 0.5, "formation_energy_eV_per_atom": -1.384, "structure_is_from": "the Materials Project"}, {"formula": "NH4Cl", "space_group": "P-43m", "share_of_atoms": 0.167, "formation_energy_eV_per_atom": -0.706, "structure_is_from": "the Materials Project"}, {"formula": "C", "share_of_atoms": 0.157}, {"formula": "N2", "space_group": "P4_2/mnm", "share_of_atoms": 0.139, "formation_energy_eV_per_atom": -0.047, "structure_is_from": "the Materials Project"}, {"formula": "C2Cl6", "space_group": "Pnma", "share_of_atoms": 0.037, "formation_energy_eV_per_atom": -0.301, "structure_is_from": "the Materials Project"}], "energy_above_that_mixture_meV_per_atom": 740}, "measured": ["The calculation began from the structure of COD 5000140 (doi:10.1107/S0567740871002929).", "Measured: volume 12.88 Å³/atom (diffraction)."], "structure": {"cell": {"a": 10.852, "b": 7.352, "c": 10.756, "beta": 99.1}, "sites": [["C", "4e", 0.1343, 0.0557, 0.4437], ["C", "4e", 0.1641, 0.6089, 0.8933], ["C", "4e", 0.2109, 0.1207, 0.5492], ["C", "4e", 0.2656, 0.7132, 0.9502], ["C", "4e", 0.3159, 0.028, 0.6057], ["C", "4e", 0.3396, 0.6377, 0.0551], ["H", "4e", 0.054, 0.1329, 0.3999], ["H", "4e", 0.377, 0.084, 0.6857], ["O", "4e", -0.0213, 0.6096, 0.756], ["O", "4e", 0.0829, 0.132, 0.0592], ["O", "4e", 0.1346, 0.7426, 0.2022], ["O", "4e", 0.2535, 0.149, 0.1944], ["O", "4e", 0.4395, 0.68, 0.714], ["O", "4e", 0.4578, 0.2347, 0.4336], ["N", "4e", 0.0864, 0.6647, 0.7753], ["N", "4e", 0.1801, 0.2067, 0.1046], ["N", "4e", 0.4493, 0.7399, 0.1169], ["Cl", "4e", 0.2986, 0.5719, 0.4066]], "relaxed_in": "r²SCAN+rVV10", "before_relaxation": {"source": "a measured one from the Crystallography Open Database", "space_group": "P2_1/c", "cell": {"a": 12.658, "b": 6.795, "c": 11.02, "beta": 101.94}, "sites": [["C", "4e", 0.1471, 0.0405, 0.4469], ["C", "4e", 0.1791, 0.6352, 0.9038], ["C", "4e", 0.216, 0.1279, 0.5464], ["C", "4e", 0.2773, 0.7242, 0.9586], ["C", "4e", 0.3147, 0.0477, 0.6033], ["C", "4e", 0.343, 0.6284, 0.058], ["H", "4e", 0.082, 0.091, 0.41], ["H", "4e", 0.359, 0.108, 0.663], ["O", "4e", 0.0056, 0.6899, 0.7864], ["O", "4e", 0.1062, 0.0965, 0.0322], ["O", "4e", 0.1402, 0.6891, 0.2207], ["O", "4e", 0.2361, 0.1291, 0.1946], ["O", "4e", 0.4499, 0.6973, 0.7146], ["O", "4e", 0.4735, 0.1949, 0.4202], ["N", "4e", 0.1021, 0.7203, 0.7948], ["N", "4e", 0.183, 0.1849, 0.0945], ["N", "4e", 0.4482, 0.7149, 0.1223], ["Cl", "4e", 0.319, 0.5524, 0.4146]]}}, "notes_on_the_results": {"notes": ["The crystal's relaxation moved far from the starting structure.", "Its volume ends 9% smaller and its cell's a ends 14% shorter than in the measured structure from which it began. The calculation leaves out thermal and zero-point expansion.", "The strongest bonds, judged by their lengths, form separate C₆H₂O₆N₃Cl groups, and the shortest contact between those is H–O at 2.22 Å. Between atoms other than H it is O–N at 2.80 Å.", "Started from a learned potential's guess instead, DFT ends with 72 of the 72 atoms over 0.15 Å from the places that are given, by up to 1.91 Å for O, in a cell that is strained by up to 19%. That is 150 meV lower for all 72 atoms together, though on another k-mesh.", "No moments survive from a start with parallel spins.", "The band gap is indirect, from the zone-boundary point k = (0.5, 0, 0) to Γ. At their nearest, the two edges' k-points lie 0.29 Å⁻¹ apart. The least direct gap lies at the zone-boundary point k = (0.5, 0, 0). Here k is in the reciprocal axes of the conventional cell."]}, "run_times": {"relaxation_and_ground_state": ["The learned potential PET-MAD, first guess at the structure, which DFT may not use (72 atoms): 46 s on 4 vCPUs (AMD EPYC).", "r²SCAN+rVV10 single point, 2 runs (72 atoms, 12 k-points, spin-polarised): 22 to 29 s each on 16 vCPUs (Intel Xeon).", "r²SCAN+rVV10 relaxation, 6 runs (72 atoms): from 12 s (12 k-points, 2 steps) to 41 s (12 k-points, 10 steps) on 16 vCPUs, summing to 2.6 min.", "r²SCAN+rVV10 single point with band energies, 2 runs (72 atoms, 12 k-points): 25 s (bands at 40 k-points) and 56 s (bands at 59 k-points) on 16 vCPUs (Intel Xeon).", "Together these used 80 vCPU-minutes."]}}